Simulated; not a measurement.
{"formula": "K3Ce2AcSe6", "space_group": "C2/m", "property": "Bader charges", "method": {"name": "r²SCAN+rVV10, with Bader's analysis of the density", "program": "our DFT code", "known_error": "In our tests on over 100 crystals, our DFT code's and VASP's mean charges of an element differed by 0.01 e in the median, and by about 0.3 e at most, in perchlorates, where our DFT code's match a calculation with all the electrons."}, "notes": ["A Bader charge is not an oxidation state: in a salt it's usually smaller, and in an alloy it also counts how the atoms share the space.", "Our own script averages the atoms' charges, and gives any maximum of the density on a bond between two like atoms of a non-metal or metalloid to those atoms.", "The values leave out spin–orbit coupling.", "The remaining notes are on the crystal's structure and ground state.", "r²SCAN leaves the 4f electron of trivalent Ce at the Fermi level, which can make an insulator a metal. A partly filled 4f shell has several states in r²SCAN, and a calculation can end in one that is up to 0.1 eV per atom above the lowest.", "r²SCAN+rVV10 can choose the wrong magnetic order, or give one to a crystal that really has none."], "caution": "The crystal's structure or ground state is in some doubt; see the notes after the results.", "structure": {"cell": {"a": 7.673, "b": 13.293, "c": 7.97, "beta": 108.78}, "sites": [["K", "2a", 0, 0, 0], ["K", "4g", 0, 0.3344, 0], ["Ce", "4h", 0, 0.1668, 0.5], ["Ac", "2d", 0, 0.5, 0.5], ["Se", "4i", 0.2294, 0, 0.7168], ["Se", "8j", 0.244, 0.3284, 0.7164]], "relaxed_in": "r²SCAN+rVV10", "starting_structure": "a calculated one from the Alexandria database"}, "values": {"mean_charges_e": {"K": 0.8, "Ce": 1.82, "Ac": 1.99, "Se": -1.34}, "mean_basin_volumes_Å3": {"K": 21.9, "Ce": 21.7, "Ac": 25.8, "Se": 41.6}}, "ground_state": {"method": "r²SCAN+rVV10", "program": "our DFT code", "energy_above_hull_meV_per_atom": 4, "magnetic_order": "antiferromagnetic", "kind_of_order_is_decided_in_this_method": false}, "notes_on_the_results": {"notes": ["The remaining notes are on the crystal's structure and ground state.", "The magnetic order is undecided, since the lowest states are too close to rank with confidence.", "The gap depends on the order: in r²SCAN+rVV10 and on the same k-points, another state, with a net moment of 2.0 μB per formula unit, has a gap that is 0.12 eV narrower.", "Beside the open 4f shell of trivalent Ce, the gap in r²SCAN+rVV10 usually opens at the 4f levels, and one of this size was typically a third of HSE06's in our tests."]}, "run_times": {"this_property": ["Our DFT code, r²SCAN+rVV10 single point with Bader charges (12 atoms, 108 k-points, spin-polarised): 64 s on 16 vCPUs (Intel Xeon)."]}}